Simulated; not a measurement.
{"formula": "Ga2S3", "space_group": "Cc", "property": "orbital make-up of the electronic states", "method": {"name": "r²SCAN, with Löwdin's projections of the states", "program": "our DFT code", "known_error": "In our tests on 61 crystals, our DFT code and VASP agreed within 0.05 eV on a centre and 1 point on a share nine times in ten, but another choice of orbitals often changes a share by 10 to 60% of itself, and typically moves a centre by 0.1 eV, or by 0.3 for an early metal's d and 0.7 for a metal's p."}, "notes": ["Our DFT code projects the states on free atoms' orbitals, made orthogonal by Löwdin's method, and our own script averages over energy, so counts and shares are approximate.", "A shell's centre is the mean energy of the middle 80% of its filled states, over all its element's atoms, and its marks are the means around their 10% and 90% points. Its count includes its share of the bonds, so a formally empty shell has one too.", "Energies are from the valence-band top, and states are counted down to −17 eV. A shell may have gaps between its marks, so its centre is a mean and needn't be a level. Weight in a distant band can pull a mark far out, and the centre too.", "The shares of the highest filled and the lowest empty state are means over any states that are degenerate with them. Those within 0.3 eV can differ, since a flatter band nearby can outweigh that state.", "The rest of the states lies in shells that aren't named, such as most elements' outer s, or in no orbital, as between the atoms.", "The remaining notes are on the crystal's structure and ground state.", "A crystal with this formula and space group has been made, but this one began from another, predicted structure, and needn't have the same arrangement of atoms.", "The gap in r²SCAN is typically 20 to 30% too narrow, by our tests."], "structure": {"cell": {"a": 6.416, "b": 11.271, "c": 6.377, "beta": 108.69}, "sites": [["Ga", "4a", 0, 0.0841, 0], ["Ga", "4a", 0.0325, 0.2531, 0.5038], ["S", "4a", 0.1381, 0.413, 0.3655], ["S", "4a", 0.1489, 0.251, 0.8872], ["S", "4a", 0.1527, 0.0795, 0.3826]], "relaxed_in": "r²SCAN", "starting_structure": "a calculated one from the Materials Project"}, "values": {"filled_shells": {"Ga 4s": {"electrons_per_atom": 1.0, "centre_eV": -7.59, "lower_mark_eV": -13.6, "upper_mark_eV": -4.2}, "Ga 4p": {"electrons_per_atom": 1.7, "centre_eV": null, "lower_mark_eV": null, "upper_mark_eV": -1.9}, "S 3p": {"electrons_per_atom": 4.6, "centre_eV": -2.61, "lower_mark_eV": -5.9, "upper_mark_eV": -0.6}}, "shares_within_0.3_eV_of_the_valence_band_top_percent": {"S 3p": 94, "Ga 4p": 3, "Ga 4s": 1, "the rest": 3}, "shares_within_0.3_eV_of_the_conduction_band_bottom_percent": {"Ga 4s": 46, "S 3p": 26, "Ga 4p": 7, "the rest": 21}, "shares_of_the_highest_filled_state_percent": {"S 3p": 96, "Ga 4p": 2, "the rest": 2}, "shares_of_the_lowest_empty_state_percent": {"Ga 4s": 49, "S 3p": 23, "Ga 4p": 5, "the rest": 22}}, "ground_state": {"method": "r²SCAN", "program": "our DFT code", "energy_above_hull_meV_per_atom": 0, "magnetic_order": "none"}, "notes_on_the_results": {"notes": ["Part of Ga 4p lies far down, among the s bands, which pull its lower mark down to −13.2 eV, and can pull its centre too, which comes out at −6.08 eV, so neither is given as a value."]}, "run_times": {"this_property": ["Our DFT code, r²SCAN single point with density of states (10 atoms, 100 k-points, 1,089-point k-mesh for the density of states): 40 s on 16 vCPUs (AMD EPYC)."]}}